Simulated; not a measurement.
{"formula": "SrSbO2F", "space_group": "P2_1/m", "property": "Mössbauer parameters", "of": {"nucleus": "121Sb"}, "method": {"name": "r²SCAN", "program": "dft", "known_error": "In our tests its isomer shifts missed 16 measured ones by 0.5 mm/s on average, and its quadrupole couplings missed 83 measured ones of various elements, three of them Sb's, by 10% in the median."}, "notes": ["The parameters are for atoms at rest. Velocities are for the γ ray of 37.13 keV. The coupling is eQVzz, for the ground level's tabulated quadrupole moment Q of −543 mb (Stone, IAEA, INDC(NDS)-0833, 2021).", "The isomer shift is against InSb, from the density at the nucleus by a straight line that is fitted to the measured shifts of 16 sites. In our tests that line put InSb itself at +0.47 mm/s, and not at zero. How well it ranks similar crystals hasn't been tested.", "Spin–orbit coupling is left out, which can move the gradients at and beside Sb. In our tests it moved some heavy elements' by next to nothing, and Bi's in Bi₂Se₃ by over half.", "The remaining notes are on the crystal's structure and ground state.", "The gap in r²SCAN is typically 20 to 30% too narrow, by our tests."], "structure": {"cell": {"a": 6.42, "b": 4.056, "c": 7.772, "beta": 111.01}, "sites": [["Sr", "2e", 0.225, 0.25, 0.4557], ["Sb", "2e", 0.1766, 0.25, 0.9367], ["O", "2e", 0.0152, 0.25, 0.6752], ["O", "2e", 0.9462, 0.25, 0.0657], ["F", "2e", 0.5643, 0.25, 0.3882]], "relaxed_in": "r²SCAN", "starting_structure": "a calculated one from the Alexandria database"}, "values": {"sites": {"Sb": {"isomer_shift_mm_per_s": -2.46, "quadrupole_coupling_mm_per_s": 17.84, "Vzz_1e21_V_per_m2": -40.7, "asymmetry": 0.48, "Vzz_axis": "at 37° to its shortest bond (to O)"}}}, "ground_state": {"method": "r²SCAN", "program": "dft", "energy_above_hull_meV_per_atom": 59, "magnetic_order": "none"}, "notes_on_the_results": {"notes": ["By Löwdin's projections, Sb's valence shell holds 1.61 s and 1.96 p electrons, of which the p orbital along the axis of Vzz holds 0.89 electrons, and the two across it 0.54 each on average. These counts move charge from anions to cations, so they compare only between sites with like neighbours, and to about 0.03 electron. In our tests such counts followed large changes of a gradient, but not always those of about 10%. In a few test crystals an s electron was worth about −19 mm/s of shift, and a p electron +1."]}, "run_times": {"this_property": ["r²SCAN single point with electric field gradients (10 atoms, 200 k-points): 15 s on 4 vCPUs (AMD EPYC).", "r²SCAN single point (10 atoms, 200 k-points): 14 s on 4 vCPUs (AMD EPYC).", "Together these used 1.9 vCPU-minutes."]}}